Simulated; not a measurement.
{"formula": "Ca2SeS", "space_group": "R-3m", "property": "electric field gradients and quadrupole couplings", "method": {"name": "r²SCAN", "program": "dft", "known_error": "In our tests on 74 crystals, 83 quadrupole couplings of various elements lay typically 10% from the measured ones, and within 25% four times in five, though small ones can be far off."}, "notes": ["The gradients are for atoms at rest. Vzz is the tensor's principal value of largest size. A coupling is the size of eQVzz/h, for the isotope's tabulated quadrupole moment Q (Stone, IAEA, INDC(NDS)-0833, 2021).", "The remaining notes are on the crystal's structure and ground state.", "The gap in r²SCAN is typically 20 to 30% too narrow, by our tests."], "structure": {"cell": {"a": 4.11, "c": 20.158}, "sites": [["Ca", "6c", 0, 0, 0.2471], ["Se", "3a", 0, 0, 0], ["S", "3b", 0, 0, 0.5]], "relaxed_in": "r²SCAN", "starting_structure": "a calculated one from the Alexandria database"}, "values": {"sites": {"Ca": {"Vzz_1e21_V_per_m2": 0.017, "asymmetry": 0.0, "isotope": "43Ca", "quadrupole_coupling_size_MHz": 0.017, "highest_NQR_line_MHz": 0.004}, "Se": {"Vzz_1e21_V_per_m2": 1.56, "asymmetry": 0.0}, "S": {"Vzz_1e21_V_per_m2": -0.65, "asymmetry": 0.0, "Vzz_axis": "along c", "isotope": "33S", "quadrupole_coupling_size_MHz": 1.1, "highest_NQR_line_MHz": 0.548}}}, "ground_state": {"method": "r²SCAN", "program": "dft", "energy_above_hull_meV_per_atom": 7, "magnetic_order": "none"}, "notes_on_the_results": {"notes": ["By Löwdin's projections, S's p orbital along the axis of Vzz holds 1.67 electrons, and the two across it 1.66 each on average. These counts move charge from anions to cations, so they compare only between sites with like neighbours, and to about 0.03 electron. In our tests an imbalance of under 0.2 electron followed the gradient poorly."]}, "run_times": {"this_property": ["r²SCAN single point with electric field gradients (4 atoms, 500 k-points): 5 s on 4 vCPUs (AMD EPYC).", "r²SCAN single point (4 atoms, 500 k-points): 6 s on 4 vCPUs (AMD EPYC).", "Together these used 44 vCPU-seconds."]}}